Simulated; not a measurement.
{"material": "amorphous Al₅₂Y₄₈ oxide", "family": "amorphous high-κ oxides", "design": {"base": "Al", "second": "Y", "second_percent": 48, "third": null, "third_percent": 0, "fourth": null, "fourth_percent": 0, "nitrogen": 0}, "nominal_atomic_percent": {"Al": 20.8, "O": 60.0, "Y": 19.2}, "method": "One cell of this glass, which learned potentials quenched from the melt and DFT then relaxed. One cell's values scatter about the glass's. Springs kept the hot anions from pairing. So fast a quench leaves more disorder than a real glass has, and the composition may really crystallise or unmix. VASP then calculated the cells in r²SCAN+rVV10 at one k-point, without spin. A cell counts as relaxed if no force is over 0.15 eV/Å. A learned potential proposes how the ions follow a strain or a field, and directions in which it slides are pinned. That can leave one cell's modulus a fifth too high. The moduli are Voigt's averages, an upper bound. Neighbours are counted within 1.32 times the cation's usual distance to its three nearest anions, and their means are over the cations. The mean bond length averages each kind of bond's median. The formation energy is from the elements' crystals and molecules, whose runs had their own cutoff and k-meshes, with no correction. The electrons' responses are plain r²SCAN's. The spectrum is of independent electrons on a finer mesh, with the empty bands raised by HSE06's shift. Tauc's line is fitted where α is 30,000 to 200,000 per cm, and no gap is given where it ends well below the cells' lowest transitions. The index is at 633 nm, from ε∞ in a finite field, with that spectrum's dispersion.", "check_against_measurements": {"summary": "Against measurements on dense films and bulk glasses of oxides and oxynitrides, this method's mean error, and its root-mean-square error in a change, were: density 1% low and 5% (45 cases); Young's modulus 18% low and 21% (29 cases); index 1% high and 3% (34 cases); dielectric constant κ 3% low and 37% (76 cases); Tauc gap 13% low and 23% (31 cases, and 1 with no value). Over amorphous materials of all sorts, they were 1% high and 2% for 50 bond lengths, and 1% high and 13% for 53 coordination numbers. No formation energy or thermal conductivity was compared.", "properties": {"density": {"bar": "met", "least_change_taken_as_resolved": "12%"}, "Young's modulus": {"bar": "missed, with an error in a change of 21% (23% among films), against a bar of 11% and 64% for predicting no change", "least_change_taken_as_resolved": "26%"}, "refractive index": {"bar": "missed, with an error in a change of 4.1% among films, against a bar of 3.5% and 19% for predicting no change", "least_change_taken_as_resolved": "7%"}, "dielectric constant κ": {"bar": "missed, with an error in a change of 37% (45% among films), against a bar of 15% and 90% for predicting no change", "least_change_taken_as_resolved": "57%"}, "Tauc gap": {"bar": "missed, with an error in a change of 23%, against a bar of 9% and 39% for predicting no change", "least_change_taken_as_resolved": "26%"}, "mean bond length": {"bar": "missed, with an error in a change of 2.7% among films, against a bar of 2% and 22% for predicting no change", "least_change_taken_as_resolved": "4%"}, "mean coordination number": {"bar": "missed, with an error in a change of 13% (15% among films), against a bar of 10% and 69% for predicting no change", "least_change_taken_as_resolved": "17%"}}}, "atoms_in_the_cell": {"Al": 20, "O": 60, "Y": 20}, "density_g_per_cm3": 4.266, "youngs_modulus_gpa": 123.451, "mean_coordination": 5.325, "mean_bond_length_angstrom": 2.087, "formation_energy_ev_per_atom": -3.557, "static_dielectric_constant": 13.915, "refractive_index": 1.839, "tauc_gap_ev": 5.648, "bulk_modulus_gpa": 99.523, "shear_modulus_gpa": 47.729, "electronic_dielectric_constant": 3.308, "hse06_gap_between_levels_at_gamma_ev": 5.31, "failures": [], "structure_from_the_learned_potential": {"cubic_cell_side_angstrom": 10.854, "positions_angstrom": {"Al": [[7.712, 9.605, 0.633], [5.325, 0.536, 1.794], [3.398, 6.388, 3.336], [0.431, 8.892, 9.596], [6.003, 5.12, 4.397], [3.639, 9.27, 3.032], [0.42, 9.588, 1.958], [5.378, 7.769, 8.61], [6.653, 1.274, 9.861], [2.517, 8.32, 7.198], [3.728, 1.991, 10.334], [7.771, 0.524, 6.502], [5.953, 1.97, 4.552], [3.549, 5.983, 0.361], [7.068, 5.741, 7.159], [5.066, 10.562, 7.932], [3.588, 0.38, 5.469], [4.774, 2.855, 7.463], [0.994, 8.187, 4.419], [1.076, 0.911, 9.016]], "O": [[10.604, 3.948, 6.853], [6.537, 10.154, 7.005], [7.466, 8.023, 0.008], [9.584, 4.415, 3.84], [4.556, 7.73, 3.324], [5.614, 1.326, 8.404], [10.485, 5.121, 9.523], [6.756, 10.385, 1.866], [4.346, 5.027, 3.924], [4.216, 7.668, 7.244], [9.706, 6.507, 2.042], [7.72, 10.696, 10.046], [10.555, 7.071, 5.044], [7.339, 0.934, 4.845], [9.997, 7.867, 8.916], [6.721, 3.533, 4.615], [8.221, 2.026, 7.273], [10.682, 3.801, 1.495], [8.935, 1.746, 2.221], [5.085, 6.306, 9.482], [7.004, 5.676, 3.062], [4.783, 1.751, 5.867], [2.568, 5.596, 1.878], [0.127, 2.255, 9.767], [5.794, 4.366, 7.448], [7.531, 8.698, 4.232], [8.534, 5.549, 6.153], [1.788, 6.636, 7.25], [1.994, 6.707, 4.229], [0.598, 0.454, 1.529], [0.932, 8.73, 0.417], [7.594, 5.268, 0.518], [10.558, 9.537, 3.737], [1.982, 8.873, 8.795], [5.186, 1.848, 2.967], [2.708, 0.69, 9.721], [1.913, 8.949, 2.926], [2.75, 2.729, 0.725], [5.069, 9.387, 9.269], [7.936, 5.197, 8.684], [1.606, 9.015, 5.854], [9.113, 10.234, 6.668], [5.295, 1.347, 0.191], [1.735, 3.581, 3.721], [7.783, 2.565, 10.208], [2.099, 1.003, 4.818], [4.897, 4.932, 0.94], [3.212, 3.596, 6.945], [6.199, 6.349, 5.597], [4.077, 7.62, 0.684], [1.081, 1.24, 7.338], [9.319, 9.781, 1.325], [3.956, 10.328, 1.664], [4.41, 10.123, 4.376], [10.244, 1.659, 4.848], [4.295, 3.257, 9.255], [2.498, 5.532, 9.93], [3.668, 10.305, 6.963], [6.925, 7.549, 7.768], [10.673, 10.529, 9.402]], "Y": [[10.554, 6.152, 7.211], [9.307, 3.414, 8.677], [1.505, 2.916, 5.93], [8.849, 3.299, 5.495], [8.528, 10.521, 3.421], [9.682, 0.96, 0.262], [5.72, 8.502, 5.399], [3.646, 3.523, 2.491], [0.278, 10.762, 5.852], [6.213, 4.426, 9.862], [8.608, 6.782, 4.208], [6.116, 6.791, 1.387], [0.341, 2.053, 2.938], [8.455, 3.988, 2.072], [3.48, 5.482, 7.987], [9.232, 6.504, 10.712], [8.289, 9.167, 8.366], [0.521, 5.445, 3.078], [1.139, 4.021, 10.667], [3.163, 9.386, 10.661]]}}, "structure_relaxed_by_dft": {"cubic_cell_side_angstrom": 10.846, "positions_angstrom": {"Al": [[7.704, 9.597, 0.627], [5.322, 0.535, 1.793], [3.39, 6.392, 3.281], [0.429, 8.881, 9.579], [5.991, 5.118, 4.393], [3.628, 9.274, 3.041], [0.396, 9.56, 1.952], [5.377, 7.766, 8.626], [6.648, 1.271, 9.859], [2.54, 8.365, 7.19], [3.726, 1.983, 10.331], [7.755, 0.519, 6.501], [5.94, 1.96, 4.561], [3.581, 5.968, 0.308], [7.063, 5.74, 7.157], [5.05, 10.553, 7.943], [3.57, 0.37, 5.484], [4.767, 2.852, 7.468], [0.998, 8.181, 4.411], [1.082, 0.909, 9.009]], "O": [[10.593, 3.956, 6.852], [6.523, 10.146, 7.015], [7.451, 8.015, 0.002], [9.571, 4.43, 3.837], [4.548, 7.734, 3.324], [5.612, 1.324, 8.405], [10.486, 5.117, 9.528], [6.753, 10.376, 1.864], [4.342, 5.041, 3.884], [4.23, 7.69, 7.245], [9.718, 6.547, 2.039], [7.716, 10.694, 10.044], [10.558, 7.08, 5.072], [7.325, 0.923, 4.844], [9.985, 7.863, 8.897], [6.705, 3.528, 4.613], [8.221, 2.017, 7.274], [10.654, 3.79, 1.486], [8.93, 1.726, 2.232], [5.06, 6.298, 9.495], [7.011, 5.671, 3.071], [4.774, 1.738, 5.879], [2.57, 5.577, 1.83], [0.142, 2.253, 9.767], [5.803, 4.354, 7.452], [7.518, 8.675, 4.214], [8.524, 5.555, 6.141], [1.794, 6.67, 7.229], [1.982, 6.696, 4.18], [0.589, 0.437, 1.53], [0.913, 8.713, 0.411], [7.596, 5.256, 0.523], [10.538, 9.518, 3.736], [1.984, 8.875, 8.792], [5.181, 1.838, 2.974], [2.709, 0.684, 9.717], [1.905, 8.948, 2.916], [2.746, 2.714, 0.732], [5.062, 9.383, 9.284], [7.941, 5.193, 8.679], [1.629, 9.029, 5.827], [9.097, 10.219, 6.649], [5.296, 1.353, 0.198], [1.736, 3.581, 3.705], [7.776, 2.567, 10.208], [2.095, 1.005, 4.806], [4.91, 4.909, 0.932], [3.211, 3.602, 6.924], [6.163, 6.328, 5.616], [4.078, 7.606, 0.699], [1.09, 1.25, 7.331], [9.31, 9.76, 1.322], [3.954, 10.323, 1.672], [4.399, 10.108, 4.394], [10.251, 1.684, 4.862], [4.276, 3.251, 9.246], [2.501, 5.523, 9.89], [3.642, 10.296, 6.983], [6.919, 7.534, 7.78], [10.667, 10.522, 9.386]], "Y": [[10.552, 6.162, 7.208], [9.311, 3.416, 8.684], [1.496, 2.923, 5.915], [8.842, 3.321, 5.505], [8.512, 10.5, 3.419], [9.683, 0.959, 0.268], [5.713, 8.478, 5.395], [3.651, 3.515, 2.483], [0.269, 10.76, 5.853], [6.21, 4.414, 9.852], [8.635, 6.781, 4.185], [6.123, 6.781, 1.398], [0.356, 2.035, 2.94], [8.436, 3.952, 2.072], [3.477, 5.499, 7.941], [9.229, 6.499, 10.701], [8.276, 9.159, 8.364], [0.524, 5.427, 3.053], [1.155, 4.03, 10.668], [3.146, 9.372, 10.675]]}}, "run_times": ["melt and quench on the learned potential PET-MAD-S 1.6 (with VASP's single points, to correct its pressure), 6 runs (100 atoms): 2,817 to 8,930 s each on 4 vCPUs (AMD EPYC, Intel Xeon).", "r²SCAN+rVV10 relaxation in VASP, 6 runs (100 atoms): 352 to 1,334 s each on 16 vCPUs (AMD EPYC, Intel Xeon).", "r²SCAN response to a field in VASP, 4 runs (100 atoms): 1,137 to 1,888 s each on 16 vCPUs (AMD EPYC).", "r²SCAN+rVV10 force constants in VASP, 4 runs (100 atoms): 449 to 788 s each on 16 vCPUs (AMD EPYC, Intel Xeon).", "r²SCAN+rVV10 elastic constants in VASP, 6 runs (100 atoms): 726 to 1,577 s each on 16 vCPUs (AMD EPYC, Intel Xeon).", "HSE06 levels in VASP, 4 runs (100 atoms): 194 to 300 s each on 16 vCPUs (AMD EPYC).", "r²SCAN optical spectrum in VASP, 4 runs (100 atoms): 427 to 1,645 s each on 16 vCPUs (AMD EPYC, Intel Xeon)."]}